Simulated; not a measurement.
{"formula": "LiRh2Si2", "space_group": "P4/mbm", "property": "phonon-limited electrical resistivity", "method": {"name": "Harmonic phonons and their coupling to the electrons by linear response in r²SCAN, without spin–orbit coupling, and then the Boltzmann equation, whose result our own script scales to the converged plasma energy", "program": "dft", "known_error": "In our tests it gave 0.35 to 1.6 times the measured resistivities of 37 compounds, and typically 0.85 times."}, "notes": ["The mesh of phonons stands for a supercell 13 Å wide. The electrons' smearing of 0.4 eV, with which the phonons were calculated, can hide a weak charge-density wave. For the sums over the Fermi surface, the phonons and their coupling were interpolated onto a much denser mesh.", "The resistivity that is given without an axis is the inverse of the conductivity's mean over directions, the mean free path is a mean too, and the plasma energy a root mean square.", "In our tests on 20 superconductors, λ in r²SCAN was typically 1.5 times the value inferred from experiment."], "values": {"resistivity_300K_microohm_cm": 25, "resistivity_by_axis_300K_microohm_cm": {"a": 25, "c": 26}, "resistivity_rise_300K_percent_per_K": 0.36, "resistivity_77K_microohm_cm": 4.6, "resistivity_of_8nm_wire_along_best_of_three_axes_300K_microohm_cm": 49, "current_weighted_mean_free_path_300K_nm": 8.4, "drude_lifetime_300K_fs": 10, "electronic_thermal_conductivity_by_wiedemann_franz_300K_W_per_m_K": 29, "plasma_energy_eV": 4.3, "plasma_energy_by_axis_eV": {"a": 4.2, "c": 4.4}, "root_mean_square_fermi_speed_1e6_m_per_s": 0.66, "states_of_both_spins_at_fermi_level_per_eV_per_atom": 0.22, "electron_phonon_coupling_lambda": 0.38, "transport_electron_phonon_coupling": 0.47, "phonon_energy_below_which_half_of_the_transport_coupling_lies_meV": 12, "phonon_energy_below_which_half_of_the_resistivity_at_77K_lies_meV": 7.6}, "structure": {"cell": {"a": 6.988, "c": 2.737}, "sites": [["Li", "2a", 0, 0, 0], ["Rh", "4h", 0.1496, 0.6496, 0.5], ["Si", "4g", 0.3547, 0.8547, 0]], "relaxed_in": "r²SCAN", "starting_structure": "a calculated one from the Materials Project"}, "ground_state": {"method": "r²SCAN", "program": "dft", "energy_above_hull_meV_per_atom": 2, "magnetic_order": "none"}, "notes_on_the_results": {"notes": ["In μΩ cm, the resistivity is 1207 times the transport coupling, λ_tr, over the square of the plasma energy in eV, times 0.95 for how fully 300 K excites the phonons, and times 0.86 for the rest: the current favours the states that scatter least, and the bands change within kT of the Fermi level. The rise with temperature and the value at 77 K are by Ziman's formula, which at 77 K lay 10 to 80% above the full Boltzmann equation in our tests.", "The wire is a square one along c, the best of three directions at right angles, whose walls scatter every electron diffusely. Wires in other directions may differ: in our two tests on cubic metals, they gave up to 7% more in NiAl, and about twice as much in ReO₃.", "The mean free path isn't scaled to the converged plasma energy, and its convergence with the mesh for the Fermi surface wasn't checked. With an eighth of the points on the mesh for the Fermi surface, the resistivity comes out 1% lower, and the wire's differs by under 1%. The full mesh's density of states is within 3% of the converged one. The phonons' own mesh wasn't refined. At q = (0, 0, 0.5), q = (0.5, 0, 0) and q = (0.5, 0.5, 0.5) in the reciprocal axes of the cell that is given, where a distortion would double the primitive cell, the phonons are merely interpolated, so an instability there could be missed."]}, "run_times": {"this_property": ["r²SCAN single point, 2 runs (10 atoms): 9 s (80 k-points) and 22 s (648 k-points) on 4 vCPUs (Intel Xeon).", "r²SCAN relaxation (10 atoms, 288 k-points, 4 steps): 26 s on 4 vCPUs (Intel Xeon).", "r²SCAN DFPT electron–phonon coupling with its ground state, Boltzmann resistivity and Eliashberg equations (10 atoms, 324 k-points, 12-point q-mesh, 6,144-point fine k- and q-mesh): 86 min on 60 vCPUs (Intel Xeon).", "Together these used 86 vCPU-hours."]}}